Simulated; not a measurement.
{"formula": "InTi4N3", "space_group": "P6_3/mmc", "property": "vacancy", "of": {"defect": "N vacancy", "site": ["N", "2a", 0, 0, 0], "charge": 0}, "method": {"name": "r²SCAN supercell, relaxed in a fixed cell", "program": "dft", "known_error": "In 25 pure metals the vacancy's energy was 0.3 eV from the measured one on average and up to 1.1 eV off; no alloy or metallic compound was checked, and of magnetic compounds only two oxides, whose O vacancies were 0.3 and 0.9 eV too high."}, "notes": ["It is in a supercell of 144 atoms that repeats every 9.1 Å.", "In the compound the chemical potential of N is at most its element's, and wherever it is lower, the vacancy costs less by as much.", "An element's sites are numbered in the order in which the structure lists them."], "values": {"formation_energy_with_its_atom_put_in_its_element_eV": 3.43, "the_same_with_no_atom_moved_eV": 3.69, "element_as": "N₂ molecules", "change_of_net_moment_muB": 0.0}, "structure": {"cell": {"a": 3.02, "c": 23.909}, "sites": [["In", "2c", "1/3", "2/3", 0.25], ["Ti", "4e", 0, 0, 0.1492], ["Ti", "4f", "1/3", "2/3", 0.0523], ["N", "2a", 0, 0, 0], ["N", "4f", "1/3", "2/3", 0.6026]], "relaxed_in": "r²SCAN", "starting_structure": "a calculated one, made by putting other elements into a structure from the Materials Project or the Crystallography Open Database and relaxing it with the learned potential PET-OMat"}, "ground_state": {"method": "r²SCAN", "program": "dft", "energy_above_hull_meV_per_atom": 0, "magnetic_order": "none"}, "notes_on_the_results": {"notes": ["Of the sites that DFT relaxed, the cheapest is N1.", "Relaxing moves the nearest atoms: 6 Ti by 0.07 Å outwards.", "A learned potential (PET-OMat) gave DFT its first guesses, and found no other low minimum by pushing the atoms around this vacancy. Also relaxed: N2, 1.00 eV higher (its largest move is Ti's 0.10 Å). That comparison is only on the relaxation's coarser k-points."]}, "run_times": {"this_property": ["Choice of a supercell: 2 s on 16 vCPUs (AMD EPYC).", "The learned potential PET-OMat, relaxations of a supercell with a vacancy (143 atoms, 2 defect positions): 50 s on 16 vCPUs (Intel Xeon).", "r²SCAN relaxation in a fixed cell, 3 runs (18 k-points): from 69 s (144 atoms, 5 steps) to 2.5 min (143 atoms, 4 steps) on 16 vCPUs (Intel Xeon), summing to 5.0 min.", "r²SCAN single point, 5 runs (143 atoms): from 2.4 min to 5.9 min (both of those: 18 k-points, spin-polarised) on 16 vCPUs (Intel Xeon), summing to 20 min.", "r²SCAN single point, 4 runs: from 6 s (16 atoms, 162 k-points) to 4.6 min (143 atoms, 18 k-points) on 4 vCPUs, summing to 7.9 min.", "Together these used 7.3 vCPU-hours.", "Its runs, timed or not, include those on the perfect crystal, but not any shared ones behind its element's energy."]}}